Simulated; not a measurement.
{"formula": "GeO2", "space_group": "P4_2/mnm", "property": "point defect", "of": {"defect": "As on Ge's site"}, "method": {"name": "r²SCAN supercell at one k-point, searched from several starting structures in PBEsol, corrected for its size, and set against HSE06's band edges, with the energies of the states that are stable or nearly so from a larger supercell of 234 atoms", "program": "VASP 6.6.1, with our DFT code for the band edges and the permittivity, and pydefect 0.10.1 for the correction", "known_error": "Twenty donors' levels were 0.15 eV from measured ones on average, but the seven deeper than 0.1 eV were 0.4 off and the worst 1.4; formation energies were 0.5 eV off for Schottky and Frenkel pairs, nearly all in halides, and a like calculation of neutral oxygen vacancies was 0.8 eV off; those tests had no larger supercell."}, "notes": ["Charges from +1 to −1 were calculated, in a supercell of 96 atoms whose images lie 10.5 Å apart. There, at one mean-value k-point, away from Γ, VASP relaxed nine defect structures with PBEsol, and then, with r²SCAN, the best at each charge that the defect held. A relaxation stops, often at its first step in the second functional, once it is predicted to gain under 4 meV more in the first or 8 meV in the second, and that gain is counted. One that runs out of steps may have up to 50 meV left. The size correction (after Kumagai and Oba) uses a static permittivity of 10.4 to 14.1 by axis.", "The remaining notes are on the crystal's structure and ground state.", "The gap in r²SCAN is typically 20 to 30% too narrow, by our tests."], "caution": "Some of these results are doubtful; see the notes after them.", "structure": {"cell": {"a": 4.411, "c": 2.87}, "sites": [["Ge", "2a", 0, 0, 0], ["O", "4f", 0.306, 0.306, 0]], "relaxed_in": "r²SCAN", "starting_structure": "a measured one from the Crystallography Open Database"}, "values": {"host_band_gap_eV": 3.73, "stable_charges": [1, 0], "further_charges_may_be_stable": true, "transition_levels": [{"charges": "+1/0", "above_valence_band_eV": null, "below_conduction_band_eV": null}], "formation_energy_with_fermi_level_at_valence_band_top_eV": {"+1": -2.01, "0": null, "-1": 5.41}, "formation_energy_with_fermi_level_in_mid_gap_eV": -0.14, "growth_for_these_energies": {"favours_the_defect": "most", "chemical_potentials_from_elements_at_0_K_eV": {"As": -1.41, "Ge": -3.12}, "in_equilibrium_with": ["solid As₂O₃ from the Materials Project", "solid GeAs₂O₇ (structure by analogy)"]}, "unpaired_electrons": {"+1": 0, "0": 1}}, "ground_state": {"method": "r²SCAN", "program": "our DFT code", "energy_above_hull_meV_per_atom": 0, "magnetic_order": "none"}, "notes_on_the_results": {"notes": ["Aligned by the mean electrostatic potential, HSE06's valence-band top lies 0.93 eV below r²SCAN's, and its conduction-band bottom 0.32 eV above r²SCAN's, whose gap is 2.48 eV with the supercell's settings. Unless it is said below, a deep level stays put while those edges move, so its depth changes by that edge's shift.", "With r²SCAN, VASP also relaxed the states that are stable or nearly so in a larger supercell, of 234 atoms whose images lie 13.5 Å apart, and corrected them likewise. That changed their energies by −0.01 eV at +1 and −0.04 eV at 0 with the electron trapped. The results include those changes, while the structures, the relaxation that follows a capture and any other state's energy are the first cell's. Counting from the valence-band top, the first cell alone gave (+1/0) at 3.33 eV. Not all of that is settled.", "It isn't known whether the defect can turn negative.", "At a charge of +1, it has 6 O at 1.83 to 1.86 Å, where Ge had 6 O at 1.88 to 1.91 Å. At a charge of 0 the defect has the localised electron. 29% of its orbital is on one As, with 50% in all on six O nearby. The As's 6 bonds to O, of 1.83 to 1.86 Å, lengthen by 0.09 Å.", "The following capture's numbers are only for information, and aren't settled, since the energy of one of its two charges isn't. At a charge of 0 the defect can capture a hole from the valence-band top, which frees 3.30 eV. The atoms then move, by 1.2 amu^½ Å in mass-weighted distance, and give 1.23 eV to phonons, so the emission peaks at 2.07 eV. Of that relaxation, 0.34 eV is the correction for the cell's size, mostly for the ions' polarisation beyond it. The motion and its forces are only those within the cell. By the forces that set off that motion, the phonons' mean energy is 82 meV, and so the Huang–Rhys factor is 15. That makes the band 0.75 eV wide at half its height in the cold, and 0.78 eV at 300 K. The two states' parabolas cross 0.87 eV up, which is the classical barrier to capture without light. Any error in HSE06's gap passes into these energies.", "At a charge of 0 the electron is loosely trapped. In our tests such ones came out up to 1.1 eV deeper than in HSE06, so that charge's energy and levels aren't settled.", "These numbers aren't settled, and are only for information. With the Fermi level at the valence-band top, the formation energy came out at 1.29 eV at a charge of 0. A localised carrier's energy is from an orbital of the distorted cell without it, and moves with its band edge from r²SCAN to HSE06. Counted from the valence-band top, the runs put the level (+1/0) at 3.30 eV.", "O₂ is taken as no richer than at 1000 K and 1 bar, and all else is at 0 K. With the Fermi level less than 2.01 eV above the valence-band top its energy is below zero, so it would form until it had pushed the Fermi level back.", "Only the nearest neighbours are listed, so longer bonds may be left out. HSE06 often makes so wide a gap too narrow, by a few tenths of an eV or, in the widest, by over 2 eV, so levels may lie further from one edge or both than is given, and one just inside the true gap may be missed. The edges' error also passes into the formation energies of charged states, and of those with a shallow or localised carrier."]}, "run_times": {"this_property": ["Our DFT code, r²SCAN single point (6 atoms, 160 k-points): 4 s on 4 vCPUs (AMD EPYC).", "Our DFT code, HSE06 single point (6 atoms, 200 k-points): 10 s on 16 vCPUs (AMD EPYC).", "Our DFT code, r²SCAN single point with band energies (6 atoms, 490 k-points, bands at 4 k-points): 6 s on 4 vCPUs (AMD EPYC).", "Our DFT code, r²SCAN DFPT Γ-point phonons, permittivity and Born charges with their ground state (6 atoms, 250 k-points, 250-point k-mesh for the density and further k-points of its own for the field's response): 24 s on 4 vCPUs (AMD EPYC).", "pydefect, finite-size charge corrections, 16 runs: 2 to 4 s each on 4 vCPUs (AMD EPYC), summing to 47 s.", "Its runs, timed or not, include those on the perfect crystal, and any on an element, but not those behind its hull of competing phases."]}}